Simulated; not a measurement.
{"formula": "TbTaO4", "space_group": "C2/c", "property": "relaxed structure and formation energy", "method": {"name": "r²SCAN", "program": "our DFT code", "known_error": "On compounds of trivalent lanthanides with 4f in the core in our tests, it missed measured volumes by 1.5% and five formation enthalpies by 0.1 eV per atom on average. Its competing phases and elements may have used any of our builds. Put on one zero, their energies agreed within 0.13 meV per atom in nine of ten, but about one magnetic run in fifty ended in another state."}, "notes": ["A learned potential took the relaxation's first steps, and DFT finished it. No distortion of lower symmetry was looked for, except any that an order of spins or orbitals brings, so the crystal may be unstable against one.", "The values with spin–orbit coupling rest on a further run, with no atom moved. All the others leave it out. In our tests on six compounds, our DFT code and VASP differed by 0.01 eV per atom on average in the coupling's effect on the formation energy.", "The hull is built from a list of measured and predicted phases of these elements, in the same method. Most of those were relaxed by a learned potential and then loosely by DFT, which in a few left the potential's cell as it was.", "A label such as O1 counts that element's sites, in the structure's order.", "The formation energy is relative to hcp Tb (taken without spin, though weak 5d moments would lower that metal by about 20 meV per atom in r²SCAN with 4f frozen), bcc Ta and O₂ molecules.", "Tb is calculated as trivalent, with its 4f electrons held in the core, so their moment and levels are left out. Its PAW file is pslibrary's, regenerated with an added f projector that was set by agreement with VASP.", "Holding 4f in the core leaves false steps in formation energy from one lanthanide to the next. In our tests against measurement, and relative to La₂O₃, the sesquioxides in plain r²SCAN are bound too weakly by 0.4 eV for each Pr, 0.25 for Nd and 0.1 for Sm, and too strongly by up to 0.1 for Tb to Er and 0.2 for Tm. Gd's and Lu's, with 4f in the valence, are 0.15 and 0.2 too weak on that scale. The steps are smaller in alloys. The energy above the hull mostly cancels these steps. A frozen 4f shell overstates the lanthanides' contraction. In our r²SCAN tests against measured cells, insulators' volumes were typically 2% too large with Pr or Nd and 1 to 2% too small with Dy to Tm, against 0.5% too large with Y, La or Lu. Tb's filled 4f level can really lie above the anions' bands, and narrow the gap greatly. Tb₂O₃'s measured optical gap is 3.8 eV (quoted by Gillen et al., arXiv:1208.0503), while in our test HSE06 gave 5.1 with Tb's 4f shell frozen.", "The gap in r²SCAN is usually too narrow, unless a real 4f level lies inside it.", "Its values with spin–orbit coupling are our DFT code's without it, plus the changes that VASP finds in r²SCAN, since our DFT code can't add it with our PAW files that hold 4f electrons in the core."], "structure": {"cell": {"a": 7.01, "b": 10.995, "c": 5.07, "beta": 130.61}, "sites": [["Tb", "4e", 0, 0.1313, 0.25], ["Ta", "4e", 0, 0.6017, 0.25], ["O", "8f", 0.1564, 0.2905, 0.6602], ["O", "8f", 0.2421, 0.4686, 0.21]], "relaxed_in": "r²SCAN", "before_relaxation": {"source": "a calculated one from the Materials Project", "space_group": "C2/c", "cell": {"a": 7.012, "b": 10.997, "c": 5.07, "beta": 130.56}, "sites": [["Tb", "4e", 0, 0.1316, 0.25], ["Ta", "4e", 0, 0.6015, 0.25], ["O", "8f", 0.157, 0.2902, 0.6607], ["O", "8f", 0.2418, 0.4687, 0.2118]]}}, "values": {"formation_energy_eV_per_atom": -3.572, "energy_above_hull_meV_per_atom": 0, "band_gap_eV": 4.66, "gap_is_direct": false, "least_direct_gap_eV": 4.82, "density_g_per_cm3": 9.04, "volume_Å3_per_atom": 12.36, "magnetic_order_without_4f_moments": "none", "formation_energy_with_spin_orbit_eV_per_atom": -3.555, "band_gap_with_spin_orbit_eV": 4.62, "least_direct_gap_with_spin_orbit_eV": 4.78, "dimensions_of_bonding": 3, "is_polar": false, "nearest_neighbours_Å": {"Ta–O": 1.86, "Tb–O": 2.31}, "neighbours": {"Tb": "8 O at 2.31 to 2.46 Å", "Ta": "6 O (2 at 1.86, 2 at 1.94 and 2 at 2.35 Å) [2 more O at 3.11 Å]", "O1": "1 Ta at 1.86 Å and 2 Tb at 2.31 and 2.37 Å", "O2": "2 Ta at 1.94 and 2.35 Å and 2 Tb at 2.35 and 2.46 Å"}, "shortest_distances_of_other_pairs_Å": {"Ta–Ta": 3.38, "Tb–Ta": 3.52, "Tb–Tb": 3.74}, "lowest_mixture_of_other_formulas": [{"formula": "TbTa3O9", "space_group": "P2_1/m", "share_of_atoms": 0.542, "formation_energy_eV_per_atom": -3.32, "structure_is_by_analogy": true}, {"formula": "Tb3TaO7", "space_group": "C222_1", "share_of_atoms": 0.458, "formation_energy_eV_per_atom": -3.726, "structure_is_from": "the Materials Project"}], "energy_above_that_mixture_meV_per_atom": -66}, "measured": ["The measured magnetic order is antiferromagnetic, at 1.5 K, by neutron diffraction, on a powder (Kelly et al., arXiv:2203.01658, 2022). The calculation holds the 4f electrons of Tb in the core, and so leaves out their moments.", "The measured Néel temperature is 2.25 K, by heat capacity and magnetic susceptibility, on a polycrystal (Kelly et al., arXiv:2203.01658, 2022). The calculation holds the 4f electrons of Tb in the core, and so leaves out their moments.", "The measured Weiss temperature is −9.49 K, from the magnetic susceptibility, on a polycrystal (Kelly et al., arXiv:2203.01658, 2022). The calculation holds the 4f electrons of Tb in the core, and so leaves out their moments.", "A real order can be non-collinear, or repeat over a longer distance than any of the few arrangements that are calculated.", "Measured: band gap 4.0 eV (optical transmittance)."], "notes_on_the_results": {"notes": ["Through its 8 O, Tb shares edges with 4 Tb and 4 Ta, and corners with 4 Ta. Through its 6 O, Ta shares edges with 4 Tb and 2 Ta, and corners with 4 Tb.", "Another structure of this formula, one from the Materials Project in space group P2/c, lies 4 meV per atom below the crystal, which counts as a tie, and has nearly the same volume.", "The relaxed crystal is itself among the listed phases, one from the Materials Project, and the Materials Project or the COD lists a sample in its space group.", "No moments survive from a start with parallel spins.", "The band gap is indirect, from Γ to the zone-boundary point k = (0, 1, 0). The least direct gap lies at a point near k = (0, 0.89, 0). Here k is in the reciprocal axes of the conventional cell.", "In VASP's r²SCAN, the gap with spin–orbit coupling is 4.62 eV, against 4.66 eV without it."]}, "run_times": {"relaxation_and_ground_state": ["The learned potential PET-OMat, first guess at the structure, which DFT may not use (12 atoms): 7 s on 4 vCPUs (Intel Xeon).", "Our DFT code, r²SCAN single point, 2 runs (12 atoms): 16 s (75 k-points, spin-polarised) and 24 s (288 k-points) on 4 vCPUs (AMD EPYC).", "Our DFT code, r²SCAN relaxation (12 atoms, 75 k-points, 6 steps): 18 s on 4 vCPUs (AMD EPYC).", "Our DFT code, r²SCAN single point with band energies (12 atoms, 75 k-points, bands at 110 k-points): 8 s on 16 vCPUs (AMD EPYC).", "Our DFT code, r²SCAN single point with band energies, 2 runs (12 atoms, 75 k-points, bands at 27 k-points): 11 to 12 s each on 4 vCPUs (AMD EPYC)."]}}